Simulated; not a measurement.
{"formula": "Sc3In3UTe8", "space_group": "R-3m", "property": "magnetic ground state among collinear orders", "method": {"name": "r²SCAN+rVV10", "program": "dft", "known_error": "On compounds of Ce, Yb and the actinides in our tests, it told rightly whether a magnet has a net moment or is an antiferromagnet in 29 of 41, and gave moments to 30 of 43 that have no magnetic order. Its competing phases and elements may have used any of our builds. Put on one zero, their energies agreed within 0.13 meV per atom in nine of ten, but about one magnetic run in fifty ended in another state."}, "notes": ["The moments are spins alone, and a site's is that within a sphere whose radius is about 0.4 of its atom's shortest bond.", "A label such as Te2 counts that element's sites, in the structure's order.", "The values with spin–orbit coupling rest on a further run, with no atom moved and the spins started along c. All the others leave it out. A small change in an actinide's spin doesn't show that the coupling matters little.", "The polarisation is averaged over about 0.1 eV.", "A partly filled 5f shell has several states in r²SCAN, and a calculation can end in one that is up to 0.1 eV per atom above the lowest, with another gap and another ranking of the magnetic orders. In our tests, r²SCAN's volumes for metals with moments on uranium ran from 4% too small to 7% too large.", "The moments on uranium are the spins alone, without the orbital moment, which opposes the spin and is usually as large or larger. The real moments on uranium, and their order, may be quite different, and in many such metals they vanish.", "DFT can miss strong correlation in the 5f bands of uranium, so the real states at the Fermi level may be quite different.", "r²SCAN+rVV10 can give a metal moments that are too large, or that the real one lacks, and can choose the wrong order."], "caution": "Some of these results are doubtful; see the notes after them.", "values": {"magnetic_order": "ferromagnetic", "kind_of_order_is_decided_in_this_method": false, "net_moment_μB_per_formula_unit": 2.36, "magnetisation_T": 0.058, "site_moments_μB": {"U": 2.34, "Te2": -0.03}, "spin_polarisation_at_fermi_level_percent": 73, "with_spin_orbit": {"sizes_of_spin_moments_μB": {"U": 2.18}, "net_spin_moment_μB_per_formula_unit": 2.24}, "without_it_on_the_same_k_points": {"sizes_of_spin_moments_μB": {"U": 2.34}, "net_spin_moment_μB_per_formula_unit": 2.34}, "list_of_orders_from_another_structure_or_filling": [{"order": "spins opposed in none of the U–U pairs at 8.42 Å, all at 8.45 Å and none at 9.17 Å", "energy_meV_per_magnetic_atom": -38}, {"order": "spins opposed in all of the U–U pairs at 8.42 Å, half at 8.45 Å and half at 9.17 Å", "energy_meV_per_magnetic_atom": -18.6}, {"order": "spins opposed in none of the U–U pairs at 8.42 Å, none at 8.45 Å and all at 9.17 Å", "energy_meV_per_magnetic_atom": -4.0}, {"order": "parallel spins", "energy_meV_per_magnetic_atom": 0}]}, "structure": {"cell": {"a": 8.438, "c": 23.307}, "sites": [["Sc", "9d", 0.5, 0, 0.5], ["In", "9e", 0.5, 0, 0], ["U", "3b", 0, 0, 0.5], ["Te", "6c", 0, 0, 0.2381], ["Te", "18h", 0.1588, 0.8412, 0.0921]], "relaxed_in": "r²SCAN+rVV10", "starting_structure": "a calculated one from the Alexandria database"}, "ground_state": {"method": "r²SCAN+rVV10", "program": "dft", "energy_above_hull_meV_per_atom": 54}, "notes_on_the_results": {"notes": ["By their coarse meshes of k-points, the list's energies can be several meV off.", "The runs in the list of orders had another structure, spin state or filling of the orbitals than the ground state, so their energies don't measure the coupling of its spins.", "The magnetic order is undecided, since the states that were compared may fill their orbitals differently. The values are for the one that ends lowest.", "This is the lowest state found from 12 collinear starts. The list's distances and energies, per U, are from rougher runs with fewer k-points, on one structure close to the final one. With the two compared states relaxed and with the full k-points, the best other state (spins opposed in all of the pairs at 8.42 Å, half at 8.45 Å and half at 9.17 Å) lies 32 meV per U higher. The list leaves out further states, from +30 up.", "Parallel spins gain 39 meV per U on leaving the crystal's symmetry, under which the electrons share a degenerate level's orbitals equally. That comes from filling some of those orbitals rather than others, together with the distortion, and mostly from the filling if the atoms hardly move.", "Spin–orbit coupling, which the search of orders leaves out, splits an f shell's levels by itself, so the real crystal may gain nothing by distorting.", "The list has an opposed order 38 meV per U below parallel spins, and no final run has, so they probably reached different fillings of the orbitals. So the order is in doubt, and the final runs' difference needn't be a coupling of the spins."]}}